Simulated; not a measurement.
{"fragment": "TiF4", "formula": "TiF4", "face": "Al₃Ti(110)", "about": "Part of a network of reactions for the thermal atomic layer deposition of Al3Ti on itself. The slab was cut from the crystal at rev-vdW-DF2's lattice (a = 3.833, c = 8.610 Å), and is 8.1 Å thick, with its lowest 57% of atoms held and Al outermost. In rev-vdW-DF2 it had the lowest surface energy of 23 endings of 9 low-index faces that aren't polar, each in its smallest cell, at chemical potentials midway between those of the film's equilibria with its two neighbouring solids. In rev-vdW-DF2's tests of this slab with Cl, CO and an adatom, a finer k-mesh than the energies' moved an energy of adsorption by up to 0.03 eV (1.9%), a wider cell (where the site was the same) by 0.007 eV (0.5%), and more held layers by 0.07 eV (4.5%), where the percentages are of those energies' mean size.", "method": "Plane-wave PAW DFT. rev-vdW-DF2 made the structures and vibrations, from starts that learned potentials proposed, and r²SCAN+rVV10, optB88-vdW and RPBE are single points on those structures. optB88-vdW is close kin to rev-vdW-DF2, so their agreement shows little, and RPBE has no dispersion, so it binds large fragments too weakly. A star marks what is adsorbed. Each fragment is alone in its cell on a clean face, where a film that grows is crowded and rough. Energies are electronic, with no zero-point energy unless they say so. The slab is Al66Ti18, with its lowest 48 atoms held, in a cell of 1.40 nm² by 22.5 Å, with a dipole correction. Its k-mesh is 2×2 shifted for structures and 3×3 shifted for energies, which are extrapolated from a Gaussian smearing of 0.2 eV. Each energy had a search for lower electronic states. rev-vdW-DF2's also tested for a magnet, and the other methods have spin only where it found one. Free molecules and solids were relaxed in rev-vdW-DF2 too, in cells and meshes of their own, and each method has one cutoff for them and the slab. Atoms count as bonded within 1.22 times the sum of their covalent radii plus 0.1 Å, and hollows of different stacking aren't told apart. Wavenumbers are with the slab held still, so by the reduced mass the stretch of a bond to one of its atoms is too low, by up to about half where that atom is much the lighter.", "search": "The learned potential PET-MAD relaxed 112 starts, which were made by bringing the free molecule down onto the face, and as that could put its centre on the slab, 72 more that were docked. It then tried 96 changes to the lowest. Another learned potential relaxed 144 more starts. DFT relaxed 2 of the proposed structures.", "known_errors": ["Against 9 binding energies of H, O and small molecules on Ru, Rh and Ir, derived from measurements, the mean absolute error was 0.33 eV (29% of the mean size) in rev-vdW-DF2, 0.49 (43%) in r²SCAN+rVV10, 0.33 (29%) in optB88-vdW and 0.29 (25%) in RPBE. In rev-vdW-DF2, all of them were too strong. RPBE's error is mostly that of NH₃ and two alkanes, which it binds too weakly or not at all. In rev-vdW-DF2, 7 differences between them of over 0.2 eV (0.61 on average) were 25% off, and 100% had the right sign. So rev-vdW-DF2 missed our pass mark (0.2 eV and 25%, with differences under 50% off and 85% right in sign). Trends between faces are barely tested. No measured case had a halogen, a precursor or a large ligand, or was on Mo or a compound.", "In all 26 whole reactions that were checked against tabulated enthalpies (of metal halides, carbonyls and RuO₄), all four methods put the way from the gaseous precursor to the film too far uphill, by a mean 1.6 to 1.9 eV a molecule (47% to 57% of the mean size). Their spread doesn't show this error, and how it's shared among the steps is unknown.", "A random 75 early fragments were searched again, about three times as hard and from another seed. In rev-vdW-DF2 that found a state over 0.1 eV lower (3% of a mean formation energy) in 6 of them, by at most 0.8 eV. The larger ones among them had had about 50 to 65 starts on PET-MAD, where later ones have 112."], "adsorption_energy_eV": {"reaction": "TiF4(g) → TiF4*", "rev-vdW-DF2": -2.34, "r²SCAN+rVV10": -2.68, "optB88-vdW": -2.48, "RPBE": -1.24, "range": "1.44 eV, 66% of their mean size (0.34 eV without RPBE)", "signs": "agree"}, "formation_energy_eV": {"reaction": "Ti(solid) + 4 HF(g) → TiF4* + 2 H2(g)", "rev-vdW-DF2": -8.04, "r²SCAN+rVV10": -8.63, "optB88-vdW": -8.46, "RPBE": -6.93, "range": "1.70 eV, 21% of their mean size (0.59 eV without RPBE)", "signs": "agree"}, "desorption": {"about": "Whole, by detailed balance with an ideal gas, assuming that every collision sticks with no barrier, on 15 sites a nm². It may react sooner. The adsorbate's atoms vibrate harmonically on a rigid slab, with imaginary modes and those under 50 cm⁻¹ raised to that, which understates the entropy of what is loosely bound.", "°C": [200, 300, 400], "rev-vdW-DF2_zero_point_change_on_adsorbing_eV": 0.01, "free_energy_of_adsorption_at_10_Pa_eV": {"rev-vdW-DF2": [-0.98, -0.71, -0.44], "r²SCAN+rVV10": [-1.33, -1.06, -0.79], "optB88-vdW": [-1.12, -0.85, -0.58], "RPBE": [0.11, 0.39, 0.66]}, "log10_rate_constant_per_s": {"rev-vdW-DF2": [-6.6, -2.4, 0.5], "r²SCAN+rVV10": [-10.3, -5.5, -2.1], "optB88-vdW": [-8.1, -3.7, -0.6], "RPBE": [5.1, 7.2, 8.7], "range": [15.4, 12.7, 10.8], "range_without_RPBE": [3.7, 3.1, 2.6]}}, "in_rev-vdW-DF2": {"bonded": "Ti to 4 Al and 1 Ti; F to 1 Al (×4)", "bonds_to_the_slab_Å": {"Ti1–Ti(s)": [2.65], "Ti1–Al(s)": [2.87, 2.87, 2.87, 2.87], "F2–Al(s)": [1.87], "F3–Al(s)": [1.87], "F4–Al(s)": [1.87], "F5–Al(s)": [1.87]}, "own_bonds_Å": {"Ti1–F2": 2.0, "Ti1–F3": 2.0, "Ti1–F4": 2.0, "Ti1–F5": 2.0}, "bader_charge_e": -2.08, "bader_charges_e": {"Ti1": 1.32, "F2": -0.85, "F3": -0.85, "F4": -0.85, "F5": -0.85}, "work_function_eV": {"clean": 4.3, "with_it": 4.49}, "d_band_centre_of_the_bonded_atoms_when_clean_eV": 1.23, "largest_move_of_a_slab_atom_Å": 0.11, "wavenumbers_cm-1": "115 118 136 172 202 224 229 279 311 316 337 394 438 454 469", "poses_and_their_eV_above_it_on_the_structures_mesh": [["Ti to 4 Al and 1 Ti; F to 1 Al (×4)", 0.0], ["Ti to 5 Al; F to 1 Al (×4)", 0.75]], "structure_Å": "Ti1 0.00 0.00 1.37; F2 -1.32 -1.44 1.81; F3 -1.31 1.44 1.81; F4 1.31 1.43 1.81; F5 1.31 -1.44 1.81; Ti(s) 0.00 0.00 -1.28; Al(s) -1.42 -2.13 0.08; Al(s) 1.43 2.13 0.08; Al(s) 1.42 -2.13 0.08; Al(s) -1.42 2.13 0.08"}, "run_times": ["a search for a fragment's poses with the learned potential PET-MAD (89 atoms): 712 s on 16 vCPUs (Intel Xeon).", "relaxations with a learned potential, and not DFT (89 atoms): 16 s on one shared H100.", "rev-vdW-DF2 relaxation of a slab, 3 runs (84 to 89 atoms): 22 to 145 s each on 16 vCPUs (AMD EPYC).", "rev-vdW-DF2 single point on a slab, with a search for lower electronic states, 3 runs (84 to 89 atoms): 23 to 285 s each on 16 vCPUs (AMD EPYC).", "r²SCAN+rVV10 single point on a slab, with a search for lower electronic states, 2 runs (84 to 89 atoms): 97 to 110 s each on 16 vCPUs (AMD EPYC).", "optB88-vdW single point on a slab, with a search for lower electronic states, 2 runs (84 to 89 atoms): 39 to 43 s each on 16 vCPUs (AMD EPYC).", "RPBE single point on a slab, with a search for lower electronic states, 2 runs (84 to 89 atoms): 31 to 33 s each on 16 vCPUs (AMD EPYC, Intel Xeon).", "rev-vdW-DF2 force constants of an adsorbate by finite differences in the DFT code (89 atoms): 313 s on 16 vCPUs (AMD EPYC)."]}